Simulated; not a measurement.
{"formula": "NiRh2O4", "space_group": "I4_1md", "property": "relaxed structure and formation energy", "method": {"name": "r²SCAN+U (U = 2.4 eV on Ni)", "program": "dft", "known_error": "On oxides and halides with a U in our tests, it missed measured formation enthalpies by 0.03 eV per atom and volumes by 1% on average. Its competing phases and elements may have used any of our builds. Put on one zero, their energies agreed within 0.13 meV per atom in nine of ten, but about one magnetic run in fifty ended in another state."}, "notes": ["DFT took every step of the relaxation. No distortion of lower symmetry was looked for, except any that an order of spins or orbitals brings, so the crystal may be unstable against one.", "The hull is built from a list of measured and predicted phases of these elements, in the same method. Most of those were relaxed by a learned potential and then loosely by DFT, which in a few left the potential's cell as it was.", "The energies of the metals with a U, and of O₂, F₂ and Cl₂, each have a shift that is fitted to measured formation enthalpies.", "A label such as O1 counts that element's sites, in the structure's order.", "The formation energy is relative to Ni's fitted energy, fcc Rh and O₂'s fitted energy.", "Its gap is called direct or indirect in the zone of the magnetic cell, which is twice as large as the crystal's primitive cell and folds its bands.", "In our tests on oxides of divalent Mn or Ni, the gap in r²SCAN with a U was mostly too narrow, by up to 1.8 eV.", "r²SCAN+U can choose the wrong magnetic order, or give one to a crystal that really has none.", "With a U, an order of the d orbitals can distort a crystal far more than it really does."], "caution": "Some of these results are doubtful; see the notes after them.", "structure": {"cell": {"a": 6.106, "c": 8.269}, "sites": [["Ni", "4a", 0, 0, 0], ["Rh", "8b", 0, 0.2486, 0.6172], ["O", "8b", 0, 0.2196, 0.3685], ["O", "8b", 0, 0.2723, 0.8628]], "relaxed_in": "r²SCAN+U (U = 2.4 eV on Ni)", "before_relaxation": {"source": "a calculated one from the Materials Project", "space_group": "I4_1/amd", "origin_choice": 2, "cell": {"a": 5.968, "c": 8.945}, "sites": [["Ni", "4a", 0, 0.75, 0.125], ["Rh", "8d", 0, 0, 0.5], ["O", "16h", 0, 0.0098, 0.2687]]}}, "values": {"formation_energy_eV_per_atom": -1.004, "energy_above_hull_meV_per_atom": 50, "band_gap_eV": 1.13, "gap_is_direct": true, "least_direct_gap_eV": 1.13, "density_g_per_cm3": 7.08, "volume_Å3_per_atom": 11.01, "magnetic_order": "antiferromagnetic", "kind_of_order_is_decided_in_this_method": true, "net_moment_μB_per_formula_unit": 0.0, "dimensions_of_bonding": 3, "is_polar": true, "nearest_neighbours_Å": {"Ni–O": 1.97, "Rh–O": 2.04}, "neighbours": {"Ni": "4 O (2 at 1.97 and 2 at 2.01 Å) [NiO₄ tetrahedron, angles 106 to 120°]", "Rh": "6 O (3 at 2.04 and 3 at 2.06 Å) [RhO₆ octahedron, angles 82 to 96°]", "O1": "1 Ni at 1.97 Å and 3 Rh (2 at 2.04 and 1 at 2.06 Å)", "O2": "1 Ni at 2.01 Å and 3 Rh (1 at 2.04 and 2 at 2.06 Å)"}, "shortest_distances_of_other_pairs_Å": {"Rh–Rh": 2.99, "Ni–Rh": 3.4, "Ni–Ni": 3.69}, "lowest_mixture_of_other_formulas": [{"formula": "Rh2O3", "space_group": "Pbcn", "share_of_atoms": 0.714, "formation_energy_eV_per_atom": -0.983, "structure_is_from": "the Materials Project"}, {"formula": "NiO", "space_group": "Fm-3m", "share_of_atoms": 0.286, "formation_energy_eV_per_atom": -1.234, "structure_is_from": "the Materials Project"}], "energy_above_that_mixture_meV_per_atom": 50}, "notes_on_the_results": {"notes": ["The crystal's relaxation began in space group I4_1/amd with 14 atoms in the primitive cell, and didn't keep that symmetry.", "Through its 4 O, Ni shares corners with 12 Rh. Through its 6 O, Rh shares edges with 6 Rh, and corners with 6 Ni.", "Started from a learned potential's guess instead, DFT relaxes the crystal into another form, which isn't clearly lower.", "Another structure of this formula, one from the Materials Project in space group Imma, lies 2 meV per atom below the crystal, which counts as a tie, and has nearly the same volume.", "Occupations of the d shells' natural orbitals, out of 1 for each spin, with U = 2.4 eV on Ni: Ni, majority 1.00 × 2, 0.99 × 3 and minority 0.99 × 3, 0.15, 0.13.", "The electrons with a U may settle in several states, and this is the lowest that a search found in this cell. The orbitals with a U have less symmetry than the starting structure, and the atoms were free to follow."]}, "run_times": {"relaxation_and_ground_state": ["r²SCAN+U single point, 2 runs (14 atoms, 75 k-points, spin-polarised): 20 to 21 s each on 4 vCPUs (AMD EPYC).", "r²SCAN+U search for the lowest filling of the orbitals, 6 runs (spin-polarised, light settings): from 49 s to 8.8 min (both of those: 14 atoms, 16 k-points) on 4 vCPUs, summing to 19 min.", "r²SCAN+U single point, 26 runs: from 4 s (14 atoms, 75 k-points, light settings) to 7.2 min (28 atoms, 144 k-points, spin-polarised) on 4 vCPUs, summing to 20 min.", "r²SCAN+U single point, 4 runs (28 atoms, 32 k-points, spin-polarised, light settings): 17 to 19 s each on 16 vCPUs (AMD EPYC), summing to 71 s.", "r²SCAN+U relaxation, 4 runs (14 atoms, spin-polarised): from 56 s (7×7×7 k-mesh, 2 steps) to 2.8 min (4×4×4 k-mesh, 7 steps) on 4 vCPUs, summing to 8.4 min.", "r²SCAN+U relaxation, 3 runs (14 atoms, spin-polarised): from 11 s (4×4×4 k-mesh, 4 steps) to 27 s (288 k-points, 2 steps) on 16 vCPUs, summing to 56 s.", "r²SCAN+U relaxation (28 atoms, 144 k-points, spin-polarised, 2 steps): 5 s on one H100 GPU.", "r²SCAN+U single point with band energies, 4 runs (28 atoms, 144 k-points, spin-polarised): from 83 s (bands at 27 k-points) to 3.1 min (bands at 30 k-points) on 4 vCPUs, summing to 9.6 min.", "Together these used 4.4 vCPU-hours and 5 s of an H100."]}}